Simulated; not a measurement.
{"formula": "MgMoO4", "space_group": "C2/m", "property": "point defect", "of": {"defect": "Li on Mg's site", "site": ["Mg", "4g", 0, 0.1793, 0]}, "method": {"name": "HSE06 supercell at one k-point, with the atoms held where r²SCAN left them after a search in PBEsol, and corrected for its size", "program": "VASP 6.6.1, with our DFT code for the band gap and the permittivities, and pydefect 0.10.1 for the correction", "known_error": "Only two deep acceptors' levels were checked, which were 0.06 and 0.13 eV deeper than measured; it binds localised holes less deeply than our study in r²SCAN, by up to 2 eV in the widest gaps."}, "notes": ["Charges from +1 to −1 were calculated, in a supercell of 96 atoms whose images lie 10.6 Å apart. There, at one mean-value k-point, away from Γ, VASP relaxed nine defect structures with PBEsol, and then, with r²SCAN, the best at each charge that the defect held. A relaxation stops, often at its first step in the second functional, once it is predicted to gain under 4 meV more in the first or 8 meV in the second, and that gain is counted. One that runs out of steps may have up to 50 meV left. The size correction (after Kumagai and Oba) uses a static permittivity of 6.8 to 7.3 by axis. Of two sites it is on the one that is lowest at a charge of −1, by 0.10 eV in PBEsol. Its other charges were started only there, and on another site its levels may differ.", "This Li has no valence electron left to give once the defect's charge is −1, so at +1 the further holes are on the host's atoms, some of which may have formed a new bond. Only the nearest neighbours are listed, so longer bonds may be left out.", "In such a compound of Mo, HSE06's gap may be too wide as well as too narrow, and the levels' depths err with it.", "The remaining notes are on the crystal's structure and ground state.", "In a wide-gap oxide of Ti, V, Nb, Ta, Mo or W, the gap in r²SCAN is typically 0 to 15% below the measured edge of absorption, by our tests."], "caution": "Some of these results are doubtful; see the notes after them.", "values": {"host_band_gap_eV": 5.2, "stable_charges": [1, -1], "transition_levels": [{"charges": "+1/-1", "above_valence_band_eV": 1.1, "below_conduction_band_eV": 4.1}]}, "structure": {"cell": {"a": 10.289, "b": 9.276, "c": 7.042, "beta": 107.12}, "sites": [["Mg", "4g", 0, 0.1793, 0], ["Mg", "4i", 0.201, 0, 0.3579], ["Mo", "4h", 0, 0.2496, 0.5], ["Mo", "4i", 0.2697, 0, 0.905], ["O", "4i", 0.1407, 0, 0.0392], ["O", "4i", 0.1995, 0, 0.6453], ["O", "8j", 0.0417, 0.1527, 0.3037], ["O", "8j", 0.1343, 0.3441, 0.0282], ["O", "8j", 0.1419, 0.3555, 0.6084]], "relaxed_in": "r²SCAN", "starting_structure": "a measured one from the Crystallography Open Database"}, "ground_state": {"method": "r²SCAN", "program": "our DFT code", "energy_above_hull_meV_per_atom": 0, "magnetic_order": "none"}, "notes_on_the_results": {"notes": ["VASP then ran HSE06 on three of the defect's structures and on the perfect cell, with the atoms held. Those are the states that were stable in r²SCAN or might become so, and the hybrid hasn't tested any other charge. The valence-band top is the perfect cell's highest level, moved by r²SCAN's step from its k-point to the true top, and the gap of 5.2 eV is HSE06's by our DFT code.", "As the Fermi level rises through the gap, the defect's charge goes from +1 to −1. (+1/−1) lies 1.10 eV above the valence-band top and 4.10 eV below the conduction-band bottom. It takes more than one electron at once (negative U), and there the charge 0 lies 0.16 eV higher.", "Counting from the valence-band top, the study from r²SCAN's energies, in the same gap, has (+1/0) unsettled at 0.76 eV; (0/−1) at 1.38 eV. That study's energy at a charge of 0 isn't plain r²SCAN's, whose self-interaction tends to spread a carrier. The trapped hole's energy is taken from its orbital, as calculated in the same structure without that carrier.", "At a charge of −1, it has 6 O at 2.03 to 2.30 Å, where Mg had 6 O at 2.03 to 2.17 Å. At a charge of +1, it has 6 O at 2.01 to 2.42 Å, where Mg had 6 O at 2.03 to 2.17 Å, and lies 0.4 Å off the site, and 2 O atoms have moved 0.9 Å off their sites.", "At a charge of +1, HSE06 leaves a force of 1.5 eV/Å, net of any in the perfect cell, on an atom, so that state might gain up to some tenths of an eV by relaxing. With self-interaction taken out, the study in r²SCAN traps a hole 1.38 eV from the valence-band top, at a charge of 0. Methods can differ by half an eV or more on such a carrier, even on one structure."]}, "run_times": {"this_property": ["Our DFT code, r²SCAN single point (24 atoms, 36 k-points): 21 s on 4 vCPUs (Intel Xeon Platinum 8259CL).", "Our DFT code, HSE06 single point with band energies (24 atoms, 18 k-points, bands at 5 k-points): 87 s on 16 vCPUs (AMD EPYC).", "Our DFT code, r²SCAN single point with band energies (24 atoms, 75 k-points, bands at 4 k-points): 7 s on 16 vCPUs (AMD EPYC).", "Our DFT code, r²SCAN DFPT Γ-point phonons, permittivity and Born charges with their ground state (24 atoms, 36 k-points, further k-points of its own for the field's response): 3.5 min on 4 vCPUs (Intel Xeon Platinum 8375C).", "pydefect, finite-size charge corrections, 19 runs: 2 to 6 s each on 4 vCPUs, summing to 59 s.", "Its runs, timed or not, include those on the perfect crystal, and the semilocal search for the defect's structures."]}}